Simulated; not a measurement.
{"formula": "CaMgAuIn", "space_group": "C2/m", "property": "Bader charges", "method": {"name": "r²SCAN, with Bader's analysis of the density", "program": "our DFT code", "known_error": "In our tests on over 100 crystals, our DFT code's and VASP's mean charges of an element differed by 0.01 e in the median, and by about 0.3 e at most, in perchlorates, where our DFT code's match a calculation with all the electrons."}, "notes": ["A Bader charge is not an oxidation state: in a salt it's usually smaller, and in an alloy it also counts how the atoms share the space.", "Our own script averages the atoms' charges, and gives any maximum of the density on a bond between two like atoms of a non-metal or metalloid to those atoms.", "Electrons between the atoms, as in an electride, count as an atom's unless the density has a maximum there.", "The values leave out spin–orbit coupling."], "structure": {"cell": {"a": 10.522, "b": 4.524, "c": 7.994, "beta": 91.19}, "sites": [["Ca", "4i", 0.0629, 0, 0.2552], ["Mg", "4i", 0.3455, 0, 0.0586], ["Au", "4i", 0.2251, 0, 0.7545], ["In", "4i", 0.3578, 0, 0.4451]], "relaxed_in": "r²SCAN", "starting_structure": "a calculated one from the Open Quantum Materials Database"}, "values": {"mean_charges_e": {"Ca": 1.37, "Mg": 1.08, "Au": -2.25, "In": -0.2}, "mean_basin_volumes_Å3": {"Ca": 15.4, "Mg": 13.5, "Au": 38.6, "In": 27.6}}, "ground_state": {"method": "r²SCAN", "program": "our DFT code", "energy_above_hull_meV_per_atom": 40, "magnetic_order": "none"}, "run_times": {"this_property": ["Our DFT code, r²SCAN single point with Bader charges (8 atoms, 480 k-points): 21 s on 16 vCPUs (Intel Xeon)."]}}